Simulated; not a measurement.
{"formula": "Cr3Ti4(PO4)6", "space_group": "P-1", "property": "band gap", "method": {"name": "HSE06, without phonons or spin–orbit coupling", "program": "dft", "known_error": "In our tests on 44 magnetic insulators of 3d metals, HSE06 missed the measured gap, mostly an edge of absorption, by 0.7 eV on average, and was usually too wide."}, "notes": ["Whether the gap is direct is judged in the zone of the magnetic cell, which is twice as large as the crystal's primitive cell and folds its bands.", "Excitations within a partly filled d shell can absorb light far below this gap.", "The remaining notes are on the crystal's structure and ground state.", "r²SCAN+U can choose the wrong magnetic order, or give one to a crystal that really has none."], "structure": {"cell": {"a": 6.38, "b": 8.105, "c": 9.475, "alpha": 105.95, "beta": 106.82, "gamma": 101.64}, "sites": [["Cr", "1a", 0, 0, 0], ["Cr", "2i", 0.2589, 0.8023, 0.2663], ["Ti", "2i", 0.0365, 0.7079, 0.5176], ["Ti", "2i", 0.3887, 0.4584, 0.1202], ["P", "2i", 0.1012, 0.5997, 0.84], ["P", "2i", 0.2259, 0.1412, 0.7698], ["P", "2i", 0.4107, 0.2412, 0.3784], ["O", "2i", 0.0241, 0.1924, 0.6714], ["O", "2i", 0.0823, 0.5583, 0.666], ["O", "2i", 0.1247, 0.7914, 0.9266], ["O", "2i", 0.1167, 0.5286, 0.1618], ["O", "2i", 0.1988, 0.9452, 0.698], ["O", "2i", 0.2221, 0.189, 0.9398], ["O", "2i", 0.2601, 0.2958, 0.471], ["O", "2i", 0.308, 0.5415, 0.9228], ["O", "2i", 0.3011, 0.048, 0.2625], ["O", "2i", 0.3498, 0.7284, 0.5025], ["O", "2i", 0.4341, 0.3611, 0.2793], ["O", "2i", 0.4567, 0.2581, 0.7746]], "relaxed_in": "r²SCAN+U (U = 1 eV on Cr and 1.4 eV on Ti)", "starting_structure": "a calculated one from the Materials Project"}, "values": {"band_gap_eV": 2.72, "gap_type": "direct", "least_direct_gap_eV": 2.72, "sizes_of_the_largest_moments_within_atomic_spheres_μB": {"Cr": 3.19, "Ti": 0.69}}, "ground_state": {"method": "r²SCAN+U", "program": "dft", "energy_above_hull_meV_per_atom": 21, "band_gap_eV": 1.55, "magnetic_order": "antiferromagnetic"}, "run_times": {"this_property": ["HSE06 single point with band energies (74 atoms, 8 k-points, bands at 1 k-point, spin-polarised): 2.2 min on 32 vCPUs (AMD EPYC)."]}}